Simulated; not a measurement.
{"material": "amorphous Ga₂Si₂O₇ on InGaAs₂", "family": "amorphous insulators on silicon, germanium and other cubic channels", "design": {"channel": "InGaAs2", "host": "Si", "guest": "Ga", "share": 0.5, "nitrogen": 0}, "what": "one cell of amorphous Ga₂Si₂O₇", "formula": "Ga22O77Si22", "method": "Quenched from the melt with the learned potential PET-MAD, which also gave the vibrations, and relaxed with its cell in r²SCAN (our DFT code). The gap with vibrations is from one snapshot, so its difference from the gap at rest is noisy. A gap is at Γ. It passes over one filled level for every 20 anions, and up to as many empty ones that are spread over fewer than ten atoms. The optical permittivity is from r²SCAN in VASP.", "check_against_measurements": {"summary": "This method failed its check, against internal photoemission from one group on 12 channels and photoemission from seven groups on silicon. Between channels, a change in the insulator's conduction edge over the channel's valence edge was 0.68 eV off (root mean square), where 0.5 was allowed and predicting no change gives 0.70. A change of insulator was 0.69 eV off for electrons, against 0.64, and 0.87 for holes, against 0.92. Without silica, both were about twice as far off as predicting no change. Against internal photoemission, the conduction edges of insulators other than silica lay 0.5 eV too low on silicon, on average, and 0.5 eV too high on germanium. Barriers for holes were 0.7 eV too high on average, and Al₂O₃'s and HfO₂'s on silicon 0.9 to 2.3 eV too high. Nine of the alloy channels weren't compared, SiGe among them. The channel's gap, which the barrier for electrons subtracts, is unchecked, as are the density, the permittivity and the bonds.", "properties": {}}, "caveats": ["By our own rule, a cell is partly crystallised if its cations' strongest Bragg peak is over half a perfect crystal's. Glassy ones have 0.15 to 0.4 of it, and some lie between.", "The hybrid's gaps of these glasses can miss those of real films by about 2 eV either way. Silica's is 9.9 eV against a measured 8.9 (Afanas'ev and Stesmans, 2000)."], "quench_ps": 14.1, "partly_crystallised": false, "density_g_cm3": 3.241, "optical_permittivity_zz": 2.513, "gap_ev": {"r2scan": 3.792, "hse06": 4.987, "dielectric_dependent_pbe0": 7.28, "dielectric_dependent_pbe0_with_vibrations": 6.858}, "cations": {"Ga": {"anions_around": 4.182, "median_bond_angstrom": 1.872}, "Si": {"anions_around": 4.0, "median_bond_angstrom": 1.62}}, "largest_force_left_ev_angstrom": 0.025, "structure_from_learned_potential": {"lattice_angstrom": [[12.041, 0.0, 0.0], [0.0, 12.041, 0.0], [0.0, 0.0, 12.041]], "sites_fractional": [["Ga", 0.4176, 0.8418, 0.4449], ["Si", 0.7341, 0.1379, 0.4225], ["O", 0.8478, 0.6288, 0.7087], ["Ga", 0.6804, 0.3348, 0.8435], ["O", 0.8287, 0.1612, 0.3272], ["O", 0.7615, 0.4599, 0.904], ["O", 0.7249, 0.4002, 0.7081], ["Si", 0.0009, 0.3667, 0.1398], ["Si", 0.0587, 0.7775, 0.9532], ["O", 0.1367, 0.9828, 0.6651], ["Si", 0.5446, 0.9918, 0.0229], ["O", 0.5382, 0.9208, 0.4839], ["Ga", 0.145, 0.5704, 0.0823], ["O", 0.4362, 0.1138, 0.7913], ["O", 0.386, 0.7426, 0.5504], ["O", 0.9817, 0.9038, 0.4624], ["Ga", 0.1154, 0.1826, 0.4593], ["O", 0.4425, 0.5579, 0.8816], ["O", 0.6858, 0.8197, 0.3562], ["Si", 0.1021, 0.128, 0.2006], ["O", 0.6293, 0.2484, 0.099], ["O", 0.6715, 0.7095, 0.9504], ["O", 0.9361, 0.8278, 0.6793], ["O", 0.2442, 0.487, 0.8084], ["O", 0.5633, 0.3658, 0.2729], ["Si", 0.805, 0.4653, 0.0364], ["O", 0.5344, 0.3043, 0.8531], ["O", 0.0942, 0.6405, 0.9466], ["Ga", 0.432, 0.5485, 0.0299], ["O", 0.6582, 0.0545, 0.0054], ["O", 0.435, 0.8154, 0.295], ["Ga", 0.7959, 0.8974, 0.6934], ["Ga", 0.2602, 0.9978, 0.577], ["O", 0.4377, 0.0711, 0.0077], ["O", 0.2678, 0.0012, 0.9049], ["Ga", 0.8132, 0.7168, 0.0141], ["O", 0.2684, 0.392, 0.501], ["O", 0.0923, 0.6237, 0.2096], ["Si", 0.4232, 0.9235, 0.2145], ["Si", 0.1422, 0.4295, 0.4912], ["O", 0.0688, 0.6549, 0.6904], ["O", 0.0992, 0.4301, 0.0755], ["O", 0.5136, 0.774, 0.7329], ["Ga", 0.834, 0.4942, 0.7675], ["O", 0.123, 0.8317, 0.0565], ["Ga", 0.8927, 0.1655, 0.6214], ["O", 0.4827, 0.4184, 0.0788], ["Si", 0.4909, 0.2335, 0.7473], ["O", 0.5856, 0.2305, 0.6552], ["O", 0.0844, 0.4399, 0.6132], ["O", 0.3285, 0.8992, 0.6922], ["O", 0.9902, 0.4583, 0.801], ["O", 0.7694, 0.1991, 0.5384], ["Si", 0.9768, 0.7792, 0.4169], ["O", 0.7232, 0.8997, 0.8189], ["Ga", 0.5936, 0.7686, 0.0741], ["O", 0.3339, 0.8647, 0.1271], ["O", 0.7989, 0.9612, 0.2302], ["O", 0.9232, 0.2963, 0.6832], ["Ga", 0.2061, 0.919, 0.7872], ["Ga", 0.3516, 0.7059, 0.1894], ["Ga", 0.6127, 0.806, 0.8376], ["Si", 0.5249, 0.2903, 0.3768], ["O", 0.06, 0.3276, 0.439], ["Si", 0.5903, 0.3714, 0.1408], ["Ga", 0.3249, 0.1089, 0.3744], ["O", 0.9379, 0.6898, 0.5122], ["O", 0.9272, 0.7932, 0.9604], ["O", 0.4176, 0.516, 0.6647], ["O", 0.9509, 0.4146, 0.2564], ["O", 0.5435, 0.9323, 0.1486], ["O", 0.1836, 0.0737, 0.1122], ["O", 0.7867, 0.4023, 0.4702], ["O", 0.2993, 0.2274, 0.9163], ["O", 0.5341, 0.8728, 0.9587], ["O", 0.2515, 0.1419, 0.5203], ["O", 0.3118, 0.9553, 0.4442], ["O", 0.8242, 0.1415, 0.1101], ["O", 0.2948, 0.6044, 0.079], ["O", 0.1714, 0.1415, 0.3196], ["Si", 0.6667, 0.8931, 0.4702], ["O", 0.8802, 0.0279, 0.6789], ["Si", 0.7817, 0.8322, 0.2636], ["Si", 0.8619, 0.0781, 0.2217], ["Si", 0.0344, 0.3614, 0.7119], ["O", 0.756, 0.2275, 0.9161], ["O", 0.7242, 0.838, 0.5757], ["Si", 0.1537, 0.6369, 0.3267], ["Si", 0.3928, 0.774, 0.6792], ["O", 0.4889, 0.6706, 0.1185], ["O", 0.6183, 0.1936, 0.3903], ["O", 0.8925, 0.3657, 0.0573], ["O", 0.1279, 0.2817, 0.7607], ["O", 0.8943, 0.7748, 0.3081], ["O", 0.1086, 0.827, 0.8409], ["O", 0.1245, 0.5347, 0.4129], ["O", 0.3768, 0.2982, 0.6982], ["O", 0.0056, 0.1143, 0.5317], ["Ga", 0.2207, 0.9433, 0.0547], ["Ga", 0.9038, 0.3749, 0.3886], ["O", 0.8648, 0.5823, 0.051], ["O", 0.4044, 0.2382, 0.3726], ["Si", 0.7192, 0.1727, 0.0313], ["O", 0.732, 0.0092, 0.4464], ["Ga", 0.3994, 0.3979, 0.5737], ["O", 0.0513, 0.2444, 0.1621], ["Ga", 0.1047, 0.5714, 0.8068], ["Ga", 0.9976, 0.96, 0.5991], ["Si", 0.9484, 0.6957, 0.6472], ["Ga", 0.2632, 0.323, 0.8057], ["O", 0.696, 0.453, 0.1148], ["O", 0.9932, 0.0525, 0.2266], ["O", 0.7358, 0.7737, 0.1463], ["O", 0.1024, 0.7474, 0.3829], ["O", 0.3896, 0.0417, 0.2551], ["Ga", 0.6837, 0.3331, 0.5726], ["O", 0.5328, 0.3691, 0.4929], ["O", 0.2864, 0.6506, 0.3123], ["Si", 0.3624, 0.5618, 0.7763], ["Si", 0.3592, 0.1094, 0.9041], ["O", 0.3151, 0.6877, 0.7529]]}, "structure_after_r2scan": {"lattice_angstrom": [[11.828, 0.018, -0.015], [0.018, 12.194, 0.187], [-0.015, 0.187, 12.025]], "sites_fractional": [["Ga", 0.417, 0.8433, 0.4478], ["Si", 0.7314, 0.136, 0.4237], ["O", 0.8468, 0.6361, 0.7102], ["Ga", 0.678, 0.3382, 0.8383], ["O", 0.8215, 0.1607, 0.323], ["O", 0.758, 0.4618, 0.9001], ["O", 0.7225, 0.4068, 0.7023], ["Si", 0.0039, 0.3625, 0.1343], ["Si", 0.0592, 0.7736, 0.9516], ["O", 0.1389, 0.9896, 0.6671], ["Si", 0.5438, 0.9902, 0.0223], ["O", 0.5378, 0.9226, 0.4875], ["Ga", 0.1435, 0.5698, 0.0838], ["O", 0.4359, 0.1148, 0.7959], ["O", 0.384, 0.7435, 0.5538], ["O", 0.9954, 0.9076, 0.4617], ["Ga", 0.1195, 0.1852, 0.4581], ["O", 0.4472, 0.5575, 0.8842], ["O", 0.6863, 0.8231, 0.3616], ["Si", 0.1011, 0.1245, 0.2006], ["O", 0.6258, 0.2486, 0.0938], ["O", 0.6697, 0.7103, 0.957], ["O", 0.9411, 0.8305, 0.6792], ["O", 0.2458, 0.4848, 0.8115], ["O", 0.5704, 0.3595, 0.2728], ["Si", 0.8058, 0.464, 0.0313], ["O", 0.5298, 0.3065, 0.8535], ["O", 0.092, 0.6379, 0.9453], ["Ga", 0.433, 0.5522, 0.033], ["O", 0.6562, 0.0568, 0.0034], ["O", 0.4349, 0.8131, 0.2999], ["Ga", 0.7985, 0.8982, 0.6971], ["Ga", 0.2648, 0.0002, 0.5789], ["O", 0.4332, 0.0675, 0.0128], ["O", 0.2638, 0.0022, 0.9064], ["Ga", 0.8137, 0.7145, 0.0202], ["O", 0.271, 0.3988, 0.4983], ["O", 0.0858, 0.6252, 0.207], ["Si", 0.4244, 0.9202, 0.2169], ["Si", 0.1413, 0.4312, 0.4894], ["O", 0.0716, 0.6541, 0.6896], ["O", 0.1065, 0.429, 0.0772], ["O", 0.5157, 0.7698, 0.7359], ["Ga", 0.8299, 0.4999, 0.7634], ["O", 0.1244, 0.8245, 0.0553], ["Ga", 0.8936, 0.1662, 0.6214], ["O", 0.4787, 0.4204, 0.0835], ["Si", 0.4901, 0.234, 0.75], ["O", 0.5895, 0.2325, 0.661], ["O", 0.0818, 0.44, 0.6105], ["O", 0.3308, 0.8971, 0.6952], ["O", 0.9872, 0.4584, 0.7976], ["O", 0.7689, 0.2005, 0.5351], ["Si", 0.9833, 0.7863, 0.4167], ["O", 0.7251, 0.8994, 0.8227], ["Ga", 0.5933, 0.772, 0.0782], ["O", 0.3338, 0.8636, 0.1297], ["O", 0.7903, 0.9647, 0.2283], ["O", 0.9203, 0.2951, 0.6817], ["Ga", 0.2068, 0.921, 0.7889], ["Ga", 0.3507, 0.7059, 0.1892], ["Ga", 0.6132, 0.8062, 0.8408], ["Si", 0.5217, 0.2865, 0.3757], ["O", 0.0625, 0.3287, 0.4377], ["Si", 0.5901, 0.3687, 0.1393], ["Ga", 0.3266, 0.1063, 0.3704], ["O", 0.9401, 0.698, 0.5126], ["O", 0.9257, 0.7913, 0.9591], ["O", 0.4217, 0.5129, 0.6679], ["O", 0.9502, 0.4068, 0.2493], ["O", 0.5462, 0.9258, 0.1482], ["O", 0.1823, 0.0659, 0.1155], ["O", 0.7886, 0.4031, 0.4664], ["O", 0.2962, 0.2254, 0.9198], ["O", 0.5321, 0.8755, 0.9575], ["O", 0.2573, 0.1427, 0.5192], ["O", 0.3096, 0.9561, 0.4454], ["O", 0.8237, 0.1432, 0.1062], ["O", 0.2939, 0.6086, 0.0778], ["O", 0.1715, 0.1406, 0.3186], ["Si", 0.6685, 0.8939, 0.4749], ["O", 0.881, 0.0284, 0.6785], ["Si", 0.7805, 0.8365, 0.2656], ["Si", 0.8567, 0.0793, 0.2206], ["Si", 0.031, 0.3623, 0.7112], ["O", 0.7545, 0.229, 0.9102], ["O", 0.726, 0.8371, 0.5816], ["Si", 0.1501, 0.6363, 0.3236], ["Si", 0.3926, 0.7721, 0.6823], ["O", 0.4902, 0.6707, 0.122], ["O", 0.6089, 0.1841, 0.3946], ["O", 0.8966, 0.3655, 0.0482], ["O", 0.1267, 0.2839, 0.7619], ["O", 0.8985, 0.7852, 0.3089], ["O", 0.1113, 0.8241, 0.8393], ["O", 0.1153, 0.5355, 0.4104], ["O", 0.3741, 0.2969, 0.6974], ["O", 0.0049, 0.1177, 0.528], ["Ga", 0.2169, 0.9396, 0.0554], ["Ga", 0.9063, 0.375, 0.3852], ["O", 0.8661, 0.5789, 0.0486], ["O", 0.3981, 0.2393, 0.3633], ["Si", 0.7166, 0.1743, 0.0266], ["O", 0.7366, 0.0088, 0.4523], ["Ga", 0.4014, 0.3999, 0.5757], ["O", 0.053, 0.24, 0.1554], ["Ga", 0.1047, 0.5691, 0.8079], ["Ga", 0.9997, 0.9638, 0.5974], ["Si", 0.9503, 0.7008, 0.6475], ["Ga", 0.263, 0.324, 0.8087], ["O", 0.6976, 0.4486, 0.112], ["O", 0.9897, 0.052, 0.2298], ["O", 0.7379, 0.7738, 0.1514], ["O", 0.1073, 0.7484, 0.3781], ["O", 0.3958, 0.0377, 0.2562], ["Ga", 0.6852, 0.3338, 0.5702], ["O", 0.5318, 0.3636, 0.4905], ["O", 0.2855, 0.6433, 0.3095], ["Si", 0.3658, 0.5592, 0.7783], ["Si", 0.3557, 0.109, 0.9076], ["O", 0.315, 0.6831, 0.7541]]}, "run_times": ["r²SCAN and HSE06 on the channel's crystal in our DFT code (8 atoms): 279 s on 16 vCPUs (AMD EPYC).", "melt, quench and vibrations of the glass with PET-MAD, 6 runs (121 atoms): 2,472 to 2,570 s each on 4 vCPUs (AMD EPYC).", "r²SCAN relaxation of the glass in our DFT code, 6 runs (121 atoms): 271 to 536 s each on 16 vCPUs (AMD EPYC, Intel Xeon).", "levels of the glass in our DFT code, once with HSE06 and twice with dielectric-dependent PBE0, 6 runs (121 atoms): 306 to 722 s each on 16 vCPUs (AMD EPYC).", "melt and quench of the insulator on the channel with PET-MAD, 10 runs (265 atoms): 557 to 1,673 s each on 16 vCPUs (AMD EPYC, Intel Xeon).", "r²SCAN relaxation of the stack in our DFT code, 10 runs (265 atoms): 270 to 821 s each on 16 vCPUs (AMD EPYC, Intel Xeon)."]}